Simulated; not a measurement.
{"fragment": "TiF4", "formula": "TiF4", "covered_by": "N(CH3)2*, 5 in the cell, or 3.7 a nm²", "face": "C54-TiSi₂(111)", "about": "Part of a network of reactions for the thermal atomic layer deposition of TiSi2 on itself. The slab was cut from the crystal at rev-vdW-DF2's lattice (a = 4.805, b = 8.267, c = 8.541 Å), and is 6.9 Å thick, with its lowest 42% of atoms held and Si outermost. In rev-vdW-DF2 it had the lowest surface energy of 26 endings of 9 low-index faces that aren't polar, each in its smallest cell, at chemical potentials midway between those of the film's equilibria with its two neighbouring solids. In rev-vdW-DF2's tests of this slab with Cl, CO and an adatom, a finer k-mesh than the energies' moved an energy of adsorption by up to 0.01 eV (1.1%), a wider cell (where the site was the same) by 0.006 eV (0.5%), and more held layers by 0.04 eV (3.5%), where the percentages are of those energies' mean size. The film is taken to be this form of the crystal, though it may grow in another, or be amorphous.", "method": "Plane-wave PAW DFT in our DFT code. rev-vdW-DF2 made the structures and vibrations, from starts that learned potentials proposed, and r²SCAN+rVV10, optB88-vdW and RPBE are single points on those structures. optB88-vdW is close kin to rev-vdW-DF2, so their agreement shows little. RPBE has no dispersion, so it binds large fragments too weakly, to the slab and to each other. A star marks what is adsorbed. Energies are electronic, with no zero-point energy unless they say so. PET-MAD ran with D3 dispersion. The slab is Ti24Si48, with its lowest 30 atoms held, in a cell of 1.36 nm² by 25 Å, with a dipole correction. Its k-mesh is 2×2 shifted for structures and 3×3 for energies, which are extrapolated from a Gaussian smearing of 0.2 eV. Each energy had a search for lower electronic states. rev-vdW-DF2's also tested for a magnet, and the other methods have spin only where it found one. In a bond or a structure the slab's atoms are marked (s) and the layer's (l), and z is from the slab's highest atom under the layer alone. Atoms count as bonded within 1.22 times the sum of their covalent radii plus 0.1 Å, and hollows of different stacking aren't told apart. Wavenumbers are with the slab held still, so by the reduced mass the stretch of a bond to one of its atoms is too low, by up to about half where that atom is much the lighter. The layer is held still too, so the stretch of a heavy atom's bond to one of its light atoms can be several times too low. The layer's copies are spectators, and whatever the equation names is added to them. Every structure has that same count, which stay whole on the slab but are arranged anew, and its energy is taken against the layer alone, as its own search arranged it, which needn't be the lowest way. What is added can squeeze the spectators into the rest of a small cell, which can cost more than on a wide face at this coverage. Only a metal atom that is added, bare or in a complex, may bond to spectators, and not if one of its ligands is their like. Any other bond to one counts as another species, and so as another step. Whether such a layer would form, or last at a process's temperature, isn't tested here.", "the_layer_alone_in_rev-vdW-DF2": {"copies_by_their_bonds": {"N to 1 Si and 1 Ti": 3, "N to 1 Si": 2}}, "known_errors": ["Against 9 binding energies of H, O and small molecules on Ru, Rh and Ir, derived from measurements, the mean absolute error was 0.33 eV (29% of the mean size) in rev-vdW-DF2, 0.49 (43%) in r²SCAN+rVV10, 0.33 (29%) in optB88-vdW and 0.29 (25%) in RPBE. In rev-vdW-DF2, all of them were too strong. RPBE's error is mostly that of NH₃ and two alkanes, which it binds too weakly or not at all. In rev-vdW-DF2, 7 differences between them of over 0.2 eV (0.61 on average) were 25% off, and 100% had the right sign. So rev-vdW-DF2 missed our pass mark (0.2 eV and 25%, with differences under 50% off and 85% right in sign). Trends between faces are barely tested. No measured case had a halogen, a precursor or a large ligand, or was on Mo or a compound.", "In all 26 whole reactions that were checked against tabulated enthalpies (of metal halides, carbonyls and RuO₄), all four methods put the way from the gaseous precursor to the film too far uphill, by a mean 1.6 to 1.9 eV a molecule (47% to 57% of the mean size). Their spread doesn't show this error, and how it's shared among the steps is unknown.", "That check is of clean faces. Among spectators only two values were checked, water's binding among O on Ru and CO's barrier to burning among O on Rh (with 0.44 of a layer, against the measured 0.5), and the mean absolute error was 0.18 eV (20% of the mean size) in rev-vdW-DF2, 0.33 (37%) in r²SCAN+rVV10, 0.18 (21%) in optB88-vdW and 0.27 (30%) in RPBE. These are too few for a pass.", "A lower arrangement may exist. A fragment that is no step's reactant has seldom had such a start.", "Of 161 random states and tops on covered faces, a search twice as long from another seed found one lower by over 0.1 eV for 29 (18%), by 1.12 eV at most, and only a higher one for 25. It found one for 1 of the 2 that had none.", "In 14 random cases with no spin in the narrower cells, VASP's r²SCAN+rVV10 gave the saddles' heights over their two ends within 0.008 eV of this program's on average (1.0% of their mean size), and 0.04 eV at worst."], "search": "The learned potential PET-MAD relaxed 56 starts, and then 48 changes to the lowest. The starts brought the free molecule down onto the layer or into a hole in it, or took its poses from the clean face, so a lower form may lie behind a barrier. Another learned potential relaxed the lowest again. DFT relaxed 5 of the proposed structures.", "reaction": "TiF4(g) → TiF4*", "its_energy_eV": {"covered": {"rev-vdW-DF2": -0.36, "r²SCAN+rVV10": -0.4, "optB88-vdW": -0.51, "RPBE": 0.02, "range": "0.53 eV, 164% of their mean size (0.15 eV without RPBE)", "signs": "too near zero to tell"}, "clean": {"rev-vdW-DF2": -0.22, "r²SCAN+rVV10": -0.28, "optB88-vdW": -0.31, "RPBE": 0.09}}, "rise_from_the_clean_face_eV": {"rev-vdW-DF2": -0.14, "r²SCAN+rVV10": -0.12, "optB88-vdW": -0.2, "RPBE": -0.07, "range": "0.13 eV, 98% of their mean size (0.08 eV without RPBE)", "signs": "agree"}, "entrance": "PET-MAD pressed the molecule through the layer onto the slab and lifted it off in several ways, and DFT relaxed only the highest point of the lowest one or two, with the height of its centre held and springs that keep its bonds from stretching far, which can raise it. A point whose layer then moved by over 0.8 Å is passed over, so the easiest way in may be lower. It lay 3.1 Å from the slab, and at 0.00 eV against the free molecule in rev-vdW-DF2. So no clear barrier over the gas was seen, but the potential may hide one further in. The layer moved by up to 0.3 Å in that relaxation, so a point further in may lie higher.", "in_rev-vdW-DF2": {"bonded": "it lies clear of the slab", "bonded_on_the_clean_face": "no bond to the slab", "bonds_to_the_slab_Å": "none, and the nearest contact is 3.77 Å", "own_bonds_Å": {"Ti1–F2": 1.78, "Ti1–F3": 1.78, "Ti1–F4": 1.78, "Ti1–F5": 1.78}, "bader_charge_e": -0.24, "bader_charges_e": {"Ti1": 2.27, "F2": -0.63, "F3": -0.62, "F4": -0.64, "F5": -0.62}, "work_function_eV": {"the_layer_alone": 3.29, "with_it": 3.93}, "moment_of_the_cell_μB": 0.22, "wavenumbers_cm-1": "10 20 23 28 35 43 122 135 189 193 199 592 723 729 735", "to_the_nearest_spectators_Å": ["F4–H(l) 2.47", "F2–H(l) 2.55", "F4–H(l) 2.71"], "structure_Å": "Ti1 0.00 0.00 4.45; F2 1.16 -1.14 3.73; F3 0.86 1.08 5.56; F4 -0.76 0.98 3.17; F5 -1.27 -0.90 5.30; H(l) -2.99 0.77 2.12; H(l) 2.86 -2.62 2.52; H(l) -1.37 3.58 2.72"}, "run_times": ["a search for a fragment's layers with the learned potential PET-MAD (180 atoms): 5,243 s on 16 vCPUs (AMD EPYC).", "anneals by molecular dynamics, and relaxations with a learned potential, and not DFT (117 atoms): 127 s on one shared H100.", "relaxations with a learned potential, and not DFT, 2 runs (117 to 122 atoms): 2 s each on one shared H100.", "rev-vdW-DF2 relaxation of a slab in our DFT code, 9 runs (117 to 122 atoms): 136 to 542 s each on 16 vCPUs (AMD EPYC, Intel Xeon).", "rev-vdW-DF2 single point on a slab in our DFT code, with a search for lower electronic states, 5 runs (117 to 122 atoms): 24 to 427 s each on 16 vCPUs (AMD EPYC, Intel Xeon).", "a search for a fragment's poses with the learned potential PET-MAD (77 atoms): 399 s on 16 vCPUs (AMD EPYC).", "a search for a fragment's poses among spectators with the learned potential PET-MAD (122 atoms): 1,786 s on 16 vCPUs (Intel Xeon).", "r²SCAN+rVV10 single point on a slab in our DFT code, with a search for lower electronic states, 3 runs (117 to 122 atoms): 172 to 289 s each on 16 vCPUs (AMD EPYC, Intel Xeon).", "optB88-vdW single point on a slab in our DFT code, with a search for lower electronic states, 3 runs (117 to 122 atoms): 63 to 151 s each on 16 vCPUs (AMD EPYC, Intel Xeon).", "RPBE single point on a slab in our DFT code, with a search for lower electronic states, 3 runs (117 to 122 atoms): 44 to 59 s each on 16 vCPUs (AMD EPYC, Intel Xeon).", "rev-vdW-DF2 single point on a slab in our DFT code, with a search for lower electronic states (122 atoms): 117 s on 32 vCPUs (AMD EPYC).", "rev-vdW-DF2 force constants of an adsorbate by finite differences in our DFT code (122 atoms): 1,265 s on 16 vCPUs (Intel Xeon).", "r²SCAN+rVV10 single point on a slab in our DFT code, with a search for lower electronic states (122 atoms): 449 s on 32 vCPUs (Intel Xeon).", "optB88-vdW single point on a slab in our DFT code, with a search for lower electronic states (122 atoms): 483 s on 32 vCPUs (Intel Xeon).", "RPBE single point on a slab in our DFT code, with a search for lower electronic states (122 atoms): 160 s on 32 vCPUs (Intel Xeon).", "rev-vdW-DF2 relaxation with a molecule's height held in our DFT code, with the learned potential PET-MAD choosing the steps, 2 runs (122 atoms): 155 to 687 s each on 16 vCPUs (AMD EPYC, Intel Xeon)."]}